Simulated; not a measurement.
{"formula": "KInW2O8", "space_group": "P-3m1", "property": "electric field gradients and quadrupole couplings", "method": {"name": "r²SCAN", "program": "dft", "known_error": "In our tests on 74 crystals, 83 quadrupole couplings of various elements lay typically 10% from the measured ones, and within 25% four times in five, though small ones can be far off."}, "notes": ["The gradients are for atoms at rest. Vzz is the tensor's principal value of largest size. A coupling is the size of eQVzz/h, for the isotope's tabulated quadrupole moment Q (Stone, IAEA, INDC(NDS)-0833, 2021). A site's number counts its element's sites in the structure's order.", "Spin–orbit coupling is left out, which can move the gradients at and beside In and W. In our tests it moved some heavy elements' by next to nothing, and Bi's in Bi₂Se₃ by over half.", "We haven't compared a gradient at W with measurement, so the known error doesn't cover it.", "The remaining notes are on the crystal's structure and ground state.", "A real form can lie above another if it is made at high pressure or temperature. DFT can also misrank two forms, as r²SCAN puts rutile above anatase, and hcp Co above bcc.", "In a wide-gap oxide of Ti, V, Nb, Ta, Mo or W, the gap in r²SCAN is typically 0 to 15% below the measured edge of absorption, by our tests."], "caution": "The crystal's structure or ground state is in some doubt; see the notes after the results.", "values": {"sites": {"K": {"Vzz_1e21_V_per_m2": -2.38, "asymmetry": 0.0, "isotope": "39K", "quadrupole_coupling_size_MHz": 3.47, "highest_NQR_line_MHz": 1.73}, "In": {"Vzz_1e21_V_per_m2": -2.58, "asymmetry": 0.0, "Vzz_axis": "along c", "isotope": "115In", "quadrupole_coupling_size_MHz": 48.1, "highest_NQR_line_MHz": 8.02}, "W": {"Vzz_1e21_V_per_m2": 3.48, "asymmetry": 0.0}, "O1": {"Vzz_1e21_V_per_m2": 0.135, "asymmetry": 0.0, "isotope": "17O", "quadrupole_coupling_size_MHz": 0.084, "highest_NQR_line_MHz": 0.025}, "O2": {"Vzz_1e21_V_per_m2": 4.92, "asymmetry": 0.18, "isotope": "17O", "quadrupole_coupling_size_MHz": 3.05, "highest_NQR_line_MHz": 0.908}}}, "structure": {"cell": {"a": 5.853, "c": 7.198}, "sites": [["K", "1a", 0, 0, 0], ["In", "1b", 0, 0, 0.5], ["W", "2d", "1/3", "2/3", 0.2409], ["O", "2d", "1/3", "2/3", 0.9996], ["O", "6i", 0.1659, 0.8341, 0.3187]], "relaxed_in": "r²SCAN", "starting_structure": "a measured one from the Crystallography Open Database"}, "ground_state": {"method": "r²SCAN", "program": "dft", "energy_above_hull_meV_per_atom": 34, "magnetic_order": "none"}, "notes_on_the_results": {"notes": ["By Löwdin's projections, In's p orbital along the axis of Vzz holds 0.41 electrons, and the two across it 0.37 each on average. These counts move charge from anions to cations, so they compare only between sites with like neighbours, and to about 0.03 electron. In our tests an imbalance of under 0.2 electron followed the gradient poorly.", "The remaining notes are on the crystal's structure and ground state.", "The crystal's relaxation began in space group P-3c1 with 24 atoms in the primitive cell, and ended within 0.03 Å of the higher symmetry of space group P-3m1.", "The crystal lies 34 meV per atom above another structure of this formula, one built by analogy in space group C2/c."]}, "run_times": {"this_property": ["r²SCAN single point with electric field gradients (12 atoms, 243 k-points): 9 s on 4 vCPUs (AMD EPYC).", "r²SCAN single point (12 atoms, 243 k-points): 12 s on 4 vCPUs (AMD EPYC).", "Together these used 84 vCPU-seconds."]}}